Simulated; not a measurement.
{"formula": "YPt2Al", "space_group": "P6_3/mmc", "property": "orbital make-up of the electronic states", "method": {"name": "r²SCAN, with Löwdin's projections of the states", "program": "our DFT code", "known_error": "In our tests on 61 crystals, our DFT code and VASP agreed within 0.05 eV on a centre and 1 point on a share nine times in ten, but another choice of orbitals often changes a share by 10 to 60% of itself, and typically moves a centre by 0.1 eV, or by 0.3 for an early metal's d and 0.7 for a metal's p."}, "notes": ["Our DFT code projects the states on free atoms' orbitals, made orthogonal by Löwdin's method, and our own script averages over energy, so counts and shares are approximate.", "A shell's centre is the mean energy of the middle 80% of its filled states, over all its element's atoms, and its marks are the means around their 10% and 90% points. Its count includes its share of the bonds, so a formally empty shell has one too.", "Energies are from the Fermi level, and states are counted down to −12 eV, or −17 for Y 4d and Al 3p. A shell may have gaps between its marks, so its centre is a mean and needn't be a level. Weight in a distant band can pull a mark far out, and the centre too.", "Densities of states are of both spins, and are converged to about 5%, except beside narrow peaks and in dips. Those at the Fermi level are averaged over about 0.1 eV, so beside a steep edge they take in its tail.", "The rest of the states lies in shells that aren't named, such as most elements' outer s, or in no orbital, as between the atoms. Most metals' empty p shells aren't projected on, so their neighbours' counts and shares take in part of that weight.", "The d shell of Y is wide enough to take in part of the neighbours' states, so its weight in the filled states and at the Fermi level can be too high.", "These states are calculated without spin–orbit coupling, which would split Pt 5d."], "structure": {"cell": {"a": 4.312, "c": 9.256}, "sites": [["Y", "2c", "1/3", "2/3", 0.25], ["Pt", "4f", "1/3", "2/3", 0.5816], ["Al", "2a", 0, 0, 0]], "relaxed_in": "r²SCAN", "starting_structure": "a calculated one from the Open Quantum Materials Database"}, "values": {"filled_shells": {"Y 4d": {"electrons_per_atom": 2.0, "centre_eV": -2.91, "lower_mark_eV": -6.1, "upper_mark_eV": -0.4}, "Pt 5d": {"electrons_per_atom": 9.0, "centre_eV": -3.57, "lower_mark_eV": -5.3, "upper_mark_eV": -1.9}, "Al 3p": {"electrons_per_atom": 2.1, "centre_eV": -3.67, "lower_mark_eV": -6.4, "upper_mark_eV": -0.4}}, "states_at_the_fermi_level_per_eV_per_atom": 0.49, "mean_states_per_eV_per_atom_in_ranges_from_the_fermi_level": {"−1.5 to 0 eV": 0.44, "−0.3 to 0 eV": 0.46, "0 to 0.3 eV": 0.51, "0 to 1.5 eV": 0.37}, "shares_at_the_fermi_level_percent": {"Al 3p": 32, "Y 4d": 31, "Pt 5d": 16, "the rest": 20}, "states_at_the_fermi_level_per_eV_per_atom_of_its_element": {"Y 4d": 0.61, "Pt 5d": 0.16, "Al 3p": 0.62}}, "ground_state": {"method": "r²SCAN", "program": "our DFT code", "energy_above_hull_meV_per_atom": 18, "magnetic_order": "none"}, "notes_on_the_results": {"notes": ["Within 1.5 eV of the Fermi level the density of states, per eV and atom and averaged over about 0.1 eV, is highest (0.73) at the lower end of that range. Within 1.5 eV of the Fermi level it is lowest (0.17) at +1.05 eV."]}, "run_times": {"this_property": ["Our DFT code, r²SCAN single point with density of states (8 atoms, 400 k-points, 2,268-point k-mesh for the density of states): 28 s on 4 vCPUs (AMD EPYC)."]}}